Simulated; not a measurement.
{"formula": "CeGdO2Te", "space_group": "I4mm", "property": "orbital make-up of the electronic states", "method": {"name": "r²SCAN, with Löwdin's projections of the states", "program": "our DFT code", "known_error": "In our tests on 61 crystals, our DFT code and VASP agreed within 0.05 eV on a centre and 1 point on a share nine times in ten, but another choice of orbitals often changes a share by 10 to 60% of itself, and typically moves a centre by 0.1 eV, or by 0.3 for an early metal's d and 0.7 for a metal's p."}, "notes": ["Our DFT code projects the states on free atoms' orbitals, made orthogonal by Löwdin's method, and our own script averages over energy, so counts and shares are approximate.", "A shell's centre is the mean energy of the middle 80% of its filled states, over all its element's atoms, and its marks are the means around their 10% and 90% points. Its count includes its share of the bonds, so a formally empty shell has one too.", "What a shell has below the lowest energy that is counted, as in the 2s bands of N, O and F, is left out, so its count can be short.", "r²SCAN puts Gd's filled 4f states about 3 eV too high, and its empty ones too low.", "Energies are from the valence-band top, and states are counted down to −12 eV, or −17 for Te 5s. A shell may have gaps between its marks, so its centre is a mean and needn't be a level. Weight in a distant band can pull a mark far out, and the centre too.", "The shares of the highest filled and the lowest empty state are means over any states that are degenerate with them. Those within 0.3 eV can differ, since a flatter band nearby can outweigh that state.", "The rest of the states lies in shells that aren't named, such as most elements' outer s, or in no orbital, as between the atoms. Most metals' empty p shells aren't projected on, so their neighbours' counts and shares take in part of that weight.", "The d shells of Ce and Gd are wide enough to take in part of the neighbours' states, so their weight in the filled states can be too high.", "The remaining notes are on the crystal's structure and ground state.", "r²SCAN leaves the 4f electron of trivalent Ce at the Fermi level, which can make an insulator a metal. A partly filled 4f shell has several states in r²SCAN, and a calculation can end in one that is up to 0.1 eV per atom above the lowest.", "Beside the open 4f shell of trivalent Ce, Eu or Yb, the gap in r²SCAN usually opens at the 4f levels, and was 4 to 8 times too narrow in our tests on five oxides.", "r²SCAN can choose the wrong magnetic order, or give one to a crystal that really has none."], "caution": "The crystal's structure or ground state is in some doubt; see the notes after the results.", "structure": {"cell": {"a": 4.019, "c": 12.793}, "sites": [["Ce", "2a", 0, 0, 0], ["Gd", "2a", 0, 0, 0.3196], ["O", "4b", 0, 0.5, 0.4055], ["Te", "2a", 0, 0, 0.6617]], "relaxed_in": "r²SCAN", "starting_structure": "a calculated one from the Open Quantum Materials Database"}, "values": {"filled_shells": {"Ce 5d": {"electrons_per_atom": 1.4, "centre_eV": -4.88, "lower_mark_eV": -7.5, "upper_mark_eV": -2.5}, "Ce 4f": {"electrons_per_atom": 1.2, "centre_eV": -0.53, "lower_mark_eV": -4.2, "upper_mark_eV": 0.0}, "Gd 5d": {"electrons_per_atom": 1.4, "centre_eV": -4.87, "lower_mark_eV": -7.5, "upper_mark_eV": -2.6}, "Gd 4f": {"electrons_per_atom": 7.1, "centre_eV": -5.7, "lower_mark_eV": -6.0, "upper_mark_eV": -5.1}, "O 2p": {"electrons_per_atom": 4.7, "centre_eV": -4.94, "lower_mark_eV": -5.9, "upper_mark_eV": -3.7}, "Te 5s": {"electrons_per_atom": 1.7, "centre_eV": -11.43, "lower_mark_eV": -11.7, "upper_mark_eV": -10.6}, "Te 5p": {"electrons_per_atom": 4.7, "centre_eV": -2.9, "lower_mark_eV": -4.5, "upper_mark_eV": -1.7}}, "shares_within_0.3_eV_of_the_valence_band_top_percent": {"Ce 4f": 94, "Ce 5d": 2, "Gd 5d": 1, "O 2p": 1, "Te 5p": 1, "the rest": 1}, "shares_within_0.3_eV_of_the_conduction_band_bottom_percent": {"Ce 4f": 79, "Ce 5d": 8, "Gd 5d": 6, "Gd 4f": 2, "O 2p": 1, "Te 5p": 1, "the rest": 3}, "shares_of_the_highest_filled_state_percent": {"Ce 4f": 93, "Te 5p": 2, "O 2p": 2, "Ce 5d": 1, "Gd 5d": 1}, "shares_of_the_lowest_empty_state_percent": {"Ce 4f": 76, "Ce 5d": 14, "Gd 5d": 3, "Gd 4f": 2, "O 2p": 1, "the rest": 4}}, "ground_state": {"method": "r²SCAN", "program": "our DFT code", "energy_above_hull_meV_per_atom": 7, "magnetic_order": "antiferromagnetic"}, "notes_on_the_results": {"notes": ["These states are calculated without spin–orbit coupling, which would split Ce 4f, Gd 4f and Te 5p.", "The remaining notes are on the crystal's structure and ground state.", "In its magnetic order, a distortion strains the crystal by up to 0.3% and shifts atoms by up to 0.03 Å, which is averaged out in the structure that is given."]}, "run_times": {"this_property": ["Our DFT code, r²SCAN single point with density of states (10 atoms, 256 k-points, 1,800-point k-mesh for the density of states, spin-polarised): 4.4 min on 16 vCPUs (Intel Xeon)."]}}